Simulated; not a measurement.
{"formula": "Sr6MgPd", "space_group": "Amm2", "property": "magnetic moments under pressure", "method": {"name": "r²SCAN, from cells of slightly less and more volume with the shape and atoms relaxed, at 0 K", "program": "dft", "known_error": "In our tests of r²SCAN on three strongly magnetic metals, the net moment's fall with pressure was within 12% of the measured one in two of them, but three times too small in YFe₂, and in 29 crystals whose d ln m/d ln V was 1 or more, another meta-GGA found no magnetic order in half, and typically differed by a factor of two in the rest."}, "caution": "The crystal's structure or ground state is in some doubt; see the notes after the results.", "values": {"log_moment_slope_with_log_volume": 0.3, "hydrostatic_bulk_modulus_GPa": 13.8}, "structure": {"cell": {"a": 4.366, "b": 12.088, "c": 13.744}, "sites": [["Sr", "2a", 0, 0, 0], ["Sr", "2b", 0.5, 0, 0.2578], ["Sr", "4d", 0, 0.164, 0.7223], ["Sr", "4e", 0.5, 0.2213, 0.4802], ["Mg", "2a", 0, 0, 0.4956], ["Pd", "2b", 0.5, 0, 0.6065]], "relaxed_in": "r²SCAN", "starting_structure": "a calculated one from the Alexandria database"}, "ground_state": {"method": "r²SCAN", "program": "dft", "energy_above_hull_meV_per_atom": null, "magnetic_order": "ferromagnetic", "kind_of_order_is_decided_in_this_method": false}, "notes_on_the_results": {"notes": ["With 0.5% less and more volume (steps of 0.005 in ln V), and the shape and atoms relaxed, in the same magnetic order, the pressure changes by +0.070 and −0.068 GPa, which is a bulk modulus of 13.8 GPa. Each 1% of volume changes a by 0.26%, b by 0.36% and c by 0.39%.", "The integral of the spin density's size, which is 0.27 μB per atom, changes by −0.14% when squeezed and by +0.16% when stretched, so d ln m/d ln V is 0.30. The net moment changes by −0.0013 and +0.0022 μB per formula unit.", "The usual steps of 2%, with a looser tolerance on the forces, were set aside, since their spin densities changed unevenly. That may be the crystal's own response, in which case these results hold only for small changes of volume, or it may be numerical, as where a run ends in a higher electronic state.", "The three cells that give the values were all relaxed in the DFT code. The run times, inputs and messages also cover those of the larger steps.", "The remaining notes are on the crystal's structure and ground state.", "The magnetic order is undecided, since no order with opposed spins was tried. DFT often gives a metal weak moments that the real one lacks, so this one's may not be real."]}, "run_times": {"this_property": ["r²SCAN relaxation in a fixed cell, 10 runs (8 atoms, 256 k-points, spin-polarised): from 2.2 min (1 step) to 8.3 min (4 steps) on 16 vCPUs (Intel Xeon), summing to 47 min.", "r²SCAN relaxation in a fixed cell, 3 runs (8 atoms, 256 k-points, spin-polarised): from 8.3 min (2 steps) to 14 min (3 steps) on 4 vCPUs (Intel Xeon), summing to 32 min.", "Together these used 15 vCPU-hours."]}}